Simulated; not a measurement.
{"formula": "Mg2SiO4", "space_group": "P-3m1", "property": "point defect", "of": {"defect": "O vacancy", "site": ["O", "6i", 0.1884, 0.8116, 0.2232]}, "method": {"name": "r²SCAN supercell at one k-point, searched from several starting structures in PBEsol, corrected for its size, and set against HSE06's band edges", "program": "VASP 6.6.1, with our DFT code for the band edges and the permittivity, and pydefect 0.10.1 for the correction", "known_error": "Seven anion vacancies' levels were 0.6 eV from measured ones on average; formation energies were 0.5 eV off for Schottky and Frenkel pairs, nearly all in halides, and a like calculation of neutral oxygen vacancies was 0.8 eV off."}, "notes": ["The remaining notes are on the crystal's structure and ground state.", "A real form can lie above another if it is made at high pressure or temperature. DFT can also misrank two forms, as r²SCAN puts rutile above anatase, and hcp Co above bcc.", "The gap in r²SCAN is typically 20 to 30% too narrow, by our tests."], "caution": "Some of these results are doubtful; see the notes after them.", "structure": {"cell": {"a": 5.939, "c": 4.777}, "sites": [["Mg", "1a", 0, 0, 0], ["Mg", "3f", 0.5, 0, 0.5], ["Si", "2d", "1/3", "2/3", 0.073], ["O", "2d", "1/3", "2/3", 0.735], ["O", "6i", 0.1884, 0.8116, 0.2232]], "relaxed_in": "r²SCAN", "starting_structure": "a calculated one from the Materials Project"}, "values": {"host_band_gap_eV": 6.67, "stable_charges": [2, 0], "further_charges_may_be_stable": true, "transition_levels": [{"charges": "+2/0", "above_valence_band_eV": 3.46, "below_conduction_band_eV": 3.21}], "formation_energy_with_fermi_level_at_valence_band_top_eV": {"+2": -5.14, "+1": -1.61, "0": 1.78}, "formation_energy_with_fermi_level_in_mid_gap_eV": 1.53, "growth_for_these_energies": {"favours_the_defect": "most", "chemical_potentials_from_elements_at_0_K_eV": {"O": -4.66}, "in_equilibrium_with": ["the phases into which the crystal would decompose, in its place", "elemental Si", "solid Mg₁₄Si₅O₂₄", "solid MgSiO₃ from the Materials Project"]}, "opposite_growth": {"chemical_potentials_from_elements_at_0_K_eV": {"O": -1.1}, "in_equilibrium_with": ["the phases into which the crystal would decompose, in its place", "O₂ gas at 1000 K and 1 bar"], "adds_to_formation_energy_eV": 3.56}, "capture_of_a_carrier": {"charge_before": 0, "captures": "hole", "zero_phonon_line_eV": 3.4, "relaxation_energy_eV": 1.48, "mean_phonon_energy_meV": 74, "huang_rhys_factor": 20.0, "classical_barrier_to_nonradiative_capture_eV": 0.62, "emission_peak_if_radiative_eV": 1.92, "emission_width_at_300_K_eV": 0.82}}, "ground_state": {"method": "r²SCAN", "program": "our DFT code", "energy_above_hull_meV_per_atom": 66, "magnetic_order": "none"}, "notes_on_the_results": {"notes": ["Charges from +2 to 0 were calculated, in a supercell of 84 atoms whose images lie 9.6 Å apart. There, at one mean-value k-point, away from Γ, VASP relaxed about 14 defect structures with PBEsol, and then, with r²SCAN, the best at each charge that the defect held. A relaxation stops, often at its first step in the second functional, once it is predicted to gain under 4 meV more in the first or 8 meV in the second, and that gain is counted. One that runs out of steps may have up to 50 meV left. The size correction (after Kumagai and Oba) uses a static permittivity of 6.7 to 7.9 by axis. Of two sites it is on the one that is lowest at a charge of +2, by 2.67 eV in PBEsol. Its other charges were started only there, and on another site its levels may differ.", "Aligned by the mean electrostatic potential, HSE06's valence-band top lies 0.87 eV below r²SCAN's, and its conduction-band bottom 0.18 eV above r²SCAN's, whose gap is 5.62 eV with the supercell's settings. Unless it is said below, a deep level stays put while those edges move, so its depth changes by that edge's shift.", "The level (+2/0) takes more than one electron at once, but there the charge +1 lies 0.06 eV higher, so near that a negative U isn't shown.", "At a charge of +2, one O atom nearby moves 3.4 Å, into the empty site (so that the vacancy is then on that atom's site), and then has 1 Si at 1.66 Å and 3 Mg at 2.08 to 2.16 Å. At a charge of 0, its nearest Si (at first 1.65 Å away) moves about 0.15 Å inwards.", "Lower forms of this crystal don't count as competing phases. So where a listed phase is only such a form with defects in it, as judged by its atoms' distances to their neighbours, its energy is raised by this crystal's height above that form. These energies put the crystal 38 meV per atom above its competing phases of other formulas, so it is taken as level with them, which narrows the chemical potentials' range or fixes them.", "At a charge of 0 the defect can capture a hole from the valence-band top, which frees 3.40 eV. The atoms then move, by 1.8 amu^½ Å in mass-weighted distance, and give 1.48 eV to phonons, so the emission peaks at 1.92 eV. Of that relaxation, 0.46 eV is the correction for the cell's size, mostly for the ions' polarisation beyond it. The motion and its forces are only those within the cell. By the forces that set off that motion, the phonons' mean energy is 74 meV, and so the Huang–Rhys factor is 20. That makes the band 0.78 eV wide at half its height in the cold, and 0.82 eV at 300 K. The two states' parabolas cross 0.62 eV up, which is the classical barrier to capture without light. Any error in HSE06's gap passes into these energies. This capture is at the level (+1/0), 3.40 eV above the valence-band top and 3.27 eV below the conduction-band bottom. That isn't among the levels above, since the state at a charge of +1 misses being stable by 0.06 eV where it comes nearest. In that state, with one unpaired electron and 72% of the atoms' spin on one Si and two O, its nearest Si (at first 1.65 Å away) moves about 0.1 Å outwards. Stiff modes rule the phonons' mean energy, so the Huang–Rhys factor is a lower bound. The hole is taken from its band's edge, though by this method it first traps itself in this crystal, by 0.86 eV, which would lower the zero-phonon line by as much. In our tests in GaN, this method's emission peaks were 0.15 to 0.9 eV too low.", "No run was made at a negative charge, since the search stops where PBEsol shows no level of the defect's own for more electrons, so such a state isn't ruled out.", "Where this defect's charge is +2, an atom has left its site, or a carrier lies some way off, so the defect has no clear centre. The size correction's point charge is then put at whichever of several places, among the defect's parts, makes the correction largest. One point charge describes so extended a defect only roughly, so that energy and its levels are less sure.", "O₂ is taken as no richer than at 1000 K and 1 bar, and all else is at 0 K. With the Fermi level less than 2.57 eV above the valence-band top its energy is below zero, so it would form until it had pushed the Fermi level back.", "At a charge of +2 the vacancy has moved from the site that is named to a neighbouring one, which may be of another kind. Only the nearest neighbours are listed, so longer bonds may be left out. HSE06 often makes so wide a gap too narrow, by a few tenths of an eV or, in the widest, by over 2 eV, so levels may lie further from one edge or both than is given, and one just inside the true gap may be missed. The edges' error also passes into the formation energies of charged states, and of those with a shallow or localised carrier.", "At +2 the search also started with the cation that has lost its O bonded to another anion nearby. The sites were compared without such starts, which only the reported one had. Where that left a charge with several likely forms, r²SCAN relaxed each, and chose among them. A lower form that none of the starts leads to isn't ruled out.", "The remaining notes are on the crystal's structure and ground state.", "The crystal lies 66 meV per atom above another structure of this formula, a measured one (COD 9014297) in space group Pnma."]}, "run_times": {"this_property": ["Our DFT code, r²SCAN single point (14 atoms, 80 k-points): 6 s on 4 vCPUs (AMD EPYC).", "Our DFT code, HSE06 single point (14 atoms, 48 k-points): 13 s on 16 vCPUs (AMD EPYC).", "Our DFT code, r²SCAN single point with band energies (14 atoms, 150 k-points, bands at 4 k-points): 9 s on 4 vCPUs (AMD EPYC).", "Our DFT code, r²SCAN DFPT Γ-point phonons, permittivity and Born charges with their ground state (14 atoms, 80 k-points, further k-points of its own for the field's response): 19 s on 16 vCPUs (AMD EPYC).", "pydefect, finite-size charge corrections, 16 runs: 2 to 4 s each on 4 vCPUs, summing to 45 s.", "Its runs, timed or not, include those on the perfect crystal, and any on an element, but not those behind its hull of competing phases."]}}